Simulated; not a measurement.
{"material": "amorphous Ta₉₅Hf₅ oxide", "nominal_atomic_percent": {"Hf": 1.44, "O": 71.22, "Ta": 27.34}, "how_its_cells_were_made": "The learned potential PET-MAD-S 1.6 cooled 6 melts of about 100 atoms (starting temperature 4100 to 4400 K) at 91 to 97 K/ps, with its pressure corrected to DFT's, to 45% of their starting temperature, and then to 300 K in a few ps. VASP, in r²SCAN+rVV10 without spin, then relaxed each glass's atoms and volume at 0 K. Springs kept the hot anions from pairing. So fast a quench leaves more disorder than a real glass has, and the composition may really crystallise or unmix.", "cell": "Number 3 of 6. One cell's values scatter about the glass's.", "atoms_in_the_cell": {"Hf": 1, "O": 72, "Ta": 28}, "structure": {"method": "A learned potential's quench, last relaxed in r²SCAN+rVV10 by our DFT code.", "cubic_cell_side_angstrom": 11.259, "positions_angstrom": {"Hf": [[1.39, 5.65, 10.63]], "O": [[8.79, 0.49, 7.97], [4.28, 5.84, 4.61], [0.99, 9.89, 5.62], [5.55, 3.56, 10.14], [5.59, 8.38, 11.11], [10.39, 5.84, 4.89], [0.04, 1.6, 1.42], [11.26, 5.59, 9.14], [7.0, 6.05, 6.41], [7.44, 7.51, 1.44], [3.31, 8.5, 5.21], [8.49, 4.34, 5.31], [4.21, 1.43, 5.12], [9.37, 4.98, 10.56], [2.91, 6.99, 10.93], [1.08, 3.77, 5.34], [1.36, 10.62, 0.69], [4.91, 3.56, 1.5], [9.13, 0.69, 2.27], [4.98, 9.49, 8.87], [4.69, 0.47, 10.54], [6.8, 6.02, 10.4], [5.95, 3.97, 4.12], [0.02, 10.72, 3.19], [2.99, 10.32, 7.28], [1.45, 1.15, 6.16], [2.72, 8.47, 2.09], [6.59, 1.43, 1.67], [6.83, 10.55, 6.51], [10.43, 7.94, 3.48], [2.83, 3.53, 3.4], [8.79, 7.72, 10.52], [7.94, 9.61, 3.71], [8.74, 8.36, 6.07], [3.26, 9.4, 11.04], [7.63, 2.03, 10.54], [6.68, 0.62, 4.17], [5.02, 8.37, 3.04], [6.89, 2.38, 6.31], [9.38, 6.34, 7.74], [11.03, 9.0, 1.19], [0.54, 7.82, 10.2], [10.36, 3.83, 7.0], [7.92, 6.84, 4.06], [2.56, 4.83, 9.15], [1.2, 4.14, 0.61], [11.24, 4.24, 3.05], [0.87, 6.68, 1.28], [9.45, 9.19, 8.38], [0.39, 8.03, 7.43], [4.76, 6.34, 8.73], [2.72, 8.23, 8.55], [2.54, 6.55, 6.73], [8.78, 9.73, 1.33], [10.32, 1.95, 4.76], [2.67, 2.03, 1.02], [2.4, 0.4, 9.6], [1.42, 1.57, 3.7], [1.67, 6.68, 3.82], [3.89, 6.03, 2.15], [7.52, 4.29, 1.19], [3.13, 3.56, 6.59], [5.0, 1.03, 7.66], [7.75, 10.53, 10.17], [6.38, 10.07, 1.42], [10.21, 0.09, 10.79], [9.56, 6.23, 1.87], [3.93, 10.93, 1.79], [9.79, 10.89, 5.64], [5.33, 4.42, 7.3], [7.85, 4.25, 8.39], [10.01, 2.58, 9.39]], "Ta": [[10.55, 3.76, 5.08], [4.58, 9.24, 1.43], [8.63, 8.09, 2.89], [0.04, 6.27, 3.0], [6.44, 2.89, 0.57], [5.89, 0.9, 5.89], [7.54, 9.04, 11.2], [8.94, 0.96, 9.75], [4.11, 7.94, 9.69], [7.48, 11.2, 2.6], [2.99, 0.41, 0.19], [0.21, 0.25, 4.87], [9.8, 4.31, 8.71], [10.63, 10.91, 1.39], [3.51, 7.32, 3.74], [2.13, 8.76, 6.68], [4.38, 4.51, 3.04], [8.65, 10.14, 6.86], [8.75, 6.52, 5.81], [8.32, 5.92, 0.46], [2.49, 2.36, 5.22], [6.68, 4.23, 5.8], [1.2, 2.84, 2.02], [3.38, 5.17, 7.53], [4.04, 11.13, 8.73], [1.49, 8.56, 0.58], [10.48, 7.64, 8.76], [6.2, 4.89, 9.07]]}}, "density": {"method": "The volume that VASP's r²SCAN+rVV10 gave after the learned potential's quench.", "known_error": "It was 4% from the measured density (root mean square) in 45 oxide glasses and dense films.", "g_per_cm3": 7.44}, "thermal_conductivity": {"method": "Calculated by the harmonic theory of Allen and Feldman, in r²SCAN+rVV10 without spin, by our plane-wave PAW DFT code. That relaxed the cell's atoms again at its volume, to 0.003 eV/Å, and found its force constants by perturbation theory, at 500 eV and Γ. They were interpolated to 4×4×4 wavevectors, with the long-ranged forces of the Born charges. A mode's diffusivity sums its couplings to the others by the heat flux, and we gave that sum's delta function a Gaussian's standard deviation of 1.1 meV, which is four spacings of the lower half of the modes. The modes have Bose–Einstein statistics, and the structure is frozen at every temperature. Anharmonicity, the long free paths of sound waves, any electrons' heat and a film's interfaces are left out.", "known_error": "It usually reads low, and it failed its check on films. For about 55 bulk oxide glasses at room temperature, it gave a median 0.8 of the measured value, and 0.65 to 1.1 for eight in ten. About a quarter of those were measured as diffusivities, which we multiplied by our own heat capacities. For 19 oxide and nitride films the median was 0.8 too, but that range was 0.5 to 1.6, and it predicted the changes between one laboratory's films no better than assuming none. In–Zn and In–Ga–Zn oxides read 0.45 to 0.75, and no oxide of Hf or Zr could be checked. Other temperatures are nearly unchecked, and the cold values can be much lower still, as Si₃N₄'s was at 100 K.", "at_300_k_w_per_m_k": 0.66, "along_x_y_and_z_at_300_k_w_per_m_k": [0.637, 0.676, 0.665], "by_temperature_w_per_m_k": {"100 K": 0.342, "150 K": 0.462, "200 K": 0.548, "250 K": 0.612, "300 K": 0.66, "400 K": 0.722, "500 K": 0.76, "600 K": 0.783}}, "dielectric_response": {"method": "Perturbation theory in r²SCAN+rVV10 by our DFT code, on a shifted 2×2×2 mesh, with the ions' part from the harmonic modes at Γ. One soft mode can dominate that part in a cell.", "known_error": "These weren't themselves checked against measurements. In 356 oxide cells both constants were a median 2% above those of a method in VASP, whose static constant erred by about 25% against measured oxides. That one was 1.6 to 1.8 times too high for five of nine films with much La or Zr, and only 0.4 to 0.6 of the four highest measured constants, those of Nb₂O₅, SrTa₂O₆, LaLuO₃ and a bismuth borate.", "electronic_dielectric_constant": 4.25, "static_dielectric_constant": 18.6, "mean_born_charges_e": {"Hf": 5.42, "O": -2.51, "Ta": 6.26}}, "run_times": ["r²SCAN+rVV10 relaxation, perturbation theory with a field and Allen–Feldman sums in our DFT code (101 atoms): 553 s on 16 vCPUs (AMD EPYC)."]}